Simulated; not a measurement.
{"formula": "La2YSi2", "space_group": "P4/mbm", "property": "magnetic ground state among collinear orders", "method": {"name": "r²SCAN", "program": "dft", "known_error": "On metals with no moment on V to Ni or in an f shell in our tests, it told rightly whether a magnet has a net moment or is an antiferromagnet in 4 of 7, gave moments to 7 of 18 that have no magnetic order, and made weak magnets' moments several times too large. Its competing phases and elements may have used any of our builds. Put on one zero, their energies agreed within 0.13 meV per atom in nine of ten, but about one magnetic run in fifty ended in another state."}, "notes": ["The moments are spins alone, and a site's is that within a sphere whose radius is about 0.4 of its atom's shortest bond.", "The polarisation is averaged over about 0.1 eV.", "r²SCAN can give a metal moments that are too large, or that the real one lacks, and can choose the wrong order."], "caution": "Some of these results are doubtful; see the notes after them.", "structure": {"cell": {"a": 8.099, "c": 4.211}, "sites": [["La", "4g", 0.1391, 0.6391, 0], ["Y", "2b", 0, 0, 0.5], ["Si", "4h", 0.3337, 0.8337, 0.5]], "relaxed_in": "r²SCAN", "starting_structure": "a calculated one from the Alexandria database"}, "values": {"magnetic_order": "ferromagnetic", "kind_of_order_is_decided_in_this_method": false, "net_moment_μB_per_formula_unit": 0.97, "magnetisation_T": 0.082, "site_moments_μB": {"La": 0.05, "Y": 0.18}, "spin_polarisation_at_fermi_level_percent": 13, "list_of_orders": [{"order": "parallel spins", "energy_meV_per_magnetic_atom": 0}, {"order": "spins opposed in half of the Y–Y pairs at 5.73 Å", "energy_meV_per_magnetic_atom": 3.9}, {"order": "no moments", "energy_meV_per_magnetic_atom": 90}]}, "ground_state": {"method": "r²SCAN", "program": "dft", "energy_above_hull_meV_per_atom": 42}, "notes_on_the_results": {"notes": ["By their coarse meshes of k-points, the list's energies can be several meV off.", "The crystal lies 42 meV per atom above another structure of this formula, one built by analogy with a form of La₂GdSi₂, in space group P4/mbm too but with its atoms arranged differently.", "The magnetic order is undecided, since the lowest states are too close to rank with confidence. One of them has opposed spins and no net moment, and the values are for another.", "This is the lowest state found from eight collinear starts. The list's distances and energies, per Y, are from rougher runs with fewer k-points, on the structure relaxed from parallel spins. With the full k-points, and relaxed only where that promised a gain, the best other state lies 3.6 meV per Y higher. Most of the moment lies outside the spheres of the atoms that count as magnetic, so these energies aren't couplings between those atoms' spins."]}}